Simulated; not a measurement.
{"material": "monolayer PdSe₂ on Pb(110)", "family": "contacts to monolayer semiconductors", "design": {"channel": "PdSe2", "contact": "Pb", "face": "(110)"}, "system": "monolayer PdSe₂ on Pb(110)", "channel": "PdSe₂", "contact": "Pb", "contact_structure": "fcc", "contact_face": "(110)", "method": "One unstrained sheet on a slab of the contact, relaxed in r²SCAN+rVV10 by our DFT code, with 0.1 eV of Gaussian smearing, from a structure that the learned potential PET-MAD had chosen and relaxed. The free sheet's HSE06 band edges, with spin–orbit shifts from r²SCAN in VASP, are placed by the electrostatic potential at the sheet's innermost atoms. The values are the cells' weighted mean.", "check_against_measurements": {"summary": "Against published spectra of 18 monolayers on clean conductors (such as those of Bruix et al.), hole barriers were 0.20 eV off (root mean square, and 0.64 at worst), and the change from one channel to another 0.13 eV off, while three monolayer transistors' electron barriers (Xing et al. and Liu et al.) were 0.16 to 0.63 eV under the calculated ones. The change from one contact to another is much less sure: in those spectra it was 0.23 eV off, no better than predicting no change (0.20), and in devices, mostly of thicker flakes that were calculated as one sheet, it was 0.34 eV off against 0.42, a gain that rests on one laboratory's series, with only 5 of 14 large calculated changes measured at half their size or more. One more measured contact gave no result, as its relaxation didn't settle. A later comparison, with one spectrum each of MoSSe, WSSe, PtTe₂, phosphorene, arsenene and PbI₂ (such as that of Sakano et al.), was worse: their hole barriers were 0.38 eV off (0.73 for phosphorene), and a change of channel 0.41 eV, against 0.73 for predicting none. Beyond those, only the dichalcogenides of Mo and W, PtSe₂, InSe and GaSe were compared. The other properties, the metallic compounds and most of the other contacts weren't.", "properties": {"electron barrier": {"bar": "missed, with an error of 0.23 eV in a change of contact in spectra, against 0.20 for predicting no change, though it met the bar in devices and, over all the spectra, for a change of channel", "least_change_taken_as_resolved": "0.45 eV"}, "hole barrier": {"bar": "missed, with an error of 0.23 eV in a change of contact in spectra, against 0.20 for predicting no change, though it met the bar in devices and, over all the spectra, for a change of channel", "least_change_taken_as_resolved": "0.45 eV"}}, "failed": {"a barrier's change between two contacts, against spectra": "an error in a change of 0.23 eV, against a bar of 0.40 and 0.20 for predicting no change, though it beat that against devices"}}, "limits": "This is an ideal, clean and static contact to an undoped sheet, unlike a metal that is evaporated straight onto one. The free sheet's edges are moved rigidly, which leaves out the contact's screening of the gap and the mixing of their states. Barriers read from transistors can be far lower. Only pure Fe, Co and Ni have spin, and no charge density wave is looked for, though a contact's free top layer can relax into one. The sheet can shift one thin slab's work function by up to about 0.3 eV.", "caution": "Some of these results are doubtful; see the notes after them.", "definitions": "The electron barrier is the sheet's conduction edge less the Fermi level, and the hole barrier the Fermi level less its valence edge. The spacing is between the two facing planes of atoms. The work of separation parts the two without letting either relax.", "free_sheet": {"structure": "pentagonal", "lattice_A": [5.642, 5.847], "ionisation_energy_eV": 5.971, "electron_affinity_eV": 3.726}, "values": {"electron_barrier_eV": 0.648, "hole_barrier_eV": 1.597, "work_function_of_slab_underside_eV": 3.784, "vacuum_level_change_on_adding_sheet_eV": 0.682, "rigid_work_of_separation_J_per_m2": 0.524, "spacing_between_outer_planes_A": 2.596}, "cells": [{"contact_thickness": "5 planes", "contact_strains": [0.0301, 0.0064], "area_A2": 197.9, "weight": 0.5, "values": {"electron_barrier_eV": 0.639, "hole_barrier_eV": 1.606, "work_function_of_slab_underside_eV": 3.793, "vacuum_level_change_on_adding_sheet_eV": 0.652, "rigid_work_of_separation_J_per_m2": 0.502, "spacing_between_outer_planes_A": 2.62}, "largest_force_eV_per_A": 0.025, "structure_from_learned_potential": {"cell_A": [[0.0, 11.693, 0.0], [-16.925, 0.0, 0.0], [0.0, 0.0, 24.843]], "symbols": ["Se", "Se", "Pd", "Pd", "Se", "Se", "Se", "Se", "Pd", "Pd", "Se", "Se", "Se", "Se", "Pd", "Pd", "Se", "Se", "Se", "Se", "Pd", "Pd", "Se", "Se", "Se", "Se", "Pd", "Pd", "Se", "Se", "Se", "Se", "Pd", "Pd", "Se", "Se", "Pb", "Pb", "Pb", "Pb", "Pb", "Pb", "Pb", "Pb", "Pb", "Pb", "Pb", "Pb", "Pb", "Pb", "Pb", "Pb", "Pb", "Pb", "Pb", "Pb", "Pb", "Pb", "Pb", "Pb", "Pb", "Pb", "Pb", "Pb", "Pb", "Pb", "Pb", "Pb", "Pb", "Pb", "Pb", "Pb", "Pb", "Pb", "Pb", "Pb", "Pb", "Pb", "Pb", "Pb", "Pb", "Pb", "Pb", "Pb", "Pb", "Pb", "Pb", "Pb", "Pb", "Pb", "Pb"], "positions_A": [[-26.65, 11.26, 17.794], [-25.043, 14.302, 17.478], [-24.534, 12.003, 16.82], [-21.666, 14.906, 16.481], [-23.925, 15.551, 15.757], [-22.308, 12.591, 16.045], [-26.678, 17.201, 17.353], [-25.064, 19.99, 17.518], [-24.491, 17.851, 16.467], [-21.688, 20.764, 16.636], [-23.946, 21.474, 15.991], [-22.278, 18.587, 15.67], [-21.121, 11.249, 17.628], [-19.486, 14.319, 17.432], [-18.922, 12.022, 16.888], [-16.0, 14.944, 16.662], [-18.21, 15.524, 15.775], [-16.644, 12.632, 16.287], [-21.076, 17.157, 17.201], [-19.521, 19.956, 17.45], [-18.852, 17.824, 16.415], [-16.026, 20.772, 16.825], [-18.245, 21.507, 16.174], [-16.606, 18.629, 15.757], [-15.46, 11.254, 17.844], [-13.817, 14.351, 17.623], [-13.277, 12.042, 17.062], [-10.351, 14.953, 16.668], [-12.611, 15.536, 15.908], [-11.037, 12.643, 16.342], [-15.446, 17.205, 17.332], [-13.857, 19.964, 17.602], [-13.21, 17.844, 16.56], [-10.364, 20.774, 16.868], [-12.607, 21.533, 16.328], [-10.98, 18.618, 15.861], [-10.726, 0.819, 13.396], [-15.307, 3.283, 13.619], [0.164, 0.12, 13.412], [-4.382, 2.588, 13.432], [-9.402, 3.992, 13.648], [-13.989, 6.417, 13.644], [-3.081, 5.675, 13.576], [-7.97, 7.102, 13.538], [-12.331, 9.439, 13.409], [-1.505, 8.636, 13.412], [-5.836, 10.975, 13.365], [-9.132, 10.008, 11.833], [-13.798, 0.567, 11.94], [-15.386, 9.01, 11.88], [-2.965, 11.234, 11.844], [-7.65, 1.641, 11.886], [-12.355, 3.736, 11.824], [-1.43, 2.704, 11.831], [-6.235, 4.829, 11.813], [-10.824, 6.832, 11.776], [0.007, 5.813, 11.789], [-4.703, 8.019, 11.782], [-7.693, 7.441, 10.193], [-12.309, 9.567, 10.193], [-13.848, 6.378, 10.193], [-1.539, 8.504, 10.193], [-6.154, 10.63, 10.193], [-10.77, 1.063, 10.193], [-16.925, 0.0, 10.193], [-4.616, 2.126, 10.193], [-9.232, 4.252, 10.193], [-15.386, 3.189, 10.193], [-3.077, 5.315, 10.193], [-6.154, 4.784, 8.407], [-10.77, 6.91, 8.407], [-12.309, 3.72, 8.407], [-16.925, 5.847, 8.407], [-4.616, 7.973, 8.407], [-9.232, 10.099, 8.407], [-15.386, 9.036, 8.407], [-3.077, 11.162, 8.407], [-7.693, 1.594, 8.407], [-13.848, 0.532, 8.407], [-1.539, 2.658, 8.407], [-4.616, 2.126, 7.0], [-9.232, 4.252, 7.0], [-10.77, 1.063, 7.0], [-15.386, 3.189, 7.0], [-3.077, 5.315, 7.0], [-7.693, 7.441, 7.0], [-13.848, 6.378, 7.0], [-1.539, 8.504, 7.0], [-6.154, 10.63, 7.0], [-12.309, 9.567, 7.0], [0.0, 0.0, 7.0]]}, "structure_after_dft": {"cell_A": [[0.0, 11.693, 0.0], [-16.925, 0.0, 0.0], [0.0, 0.0, 24.843]], "symbols": ["Se", "Se", "Pd", "Pd", "Se", "Se", "Se", "Se", "Pd", "Pd", "Se", "Se", "Se", "Se", "Pd", "Pd", "Se", "Se", "Se", "Se", "Pd", "Pd", "Se", "Se", "Se", "Se", "Pd", "Pd", "Se", "Se", "Se", "Se", "Pd", "Pd", "Se", "Se", "Pb", "Pb", "Pb", "Pb", "Pb", "Pb", "Pb", "Pb", "Pb", "Pb", "Pb", "Pb", "Pb", "Pb", "Pb", "Pb", "Pb", "Pb", "Pb", "Pb", "Pb", "Pb", "Pb", "Pb", "Pb", "Pb", "Pb", "Pb", "Pb", "Pb", "Pb", "Pb", "Pb", "Pb", "Pb", "Pb", "Pb", "Pb", "Pb", "Pb", "Pb", "Pb", "Pb", "Pb", "Pb", "Pb", "Pb", "Pb", "Pb", "Pb", "Pb", "Pb", "Pb", "Pb", "Pb"], "positions_A": [[-26.606, 11.213, 17.89], [-25.034, 14.268, 17.58], [-24.488, 11.982, 16.931], [-21.634, 14.885, 16.626], [-23.876, 15.532, 15.871], [-22.265, 12.577, 16.154], [-26.654, 17.151, 17.413], [-25.061, 19.928, 17.636], [-24.455, 17.814, 16.572], [-21.657, 20.739, 16.743], [-23.911, 21.452, 16.134], [-22.252, 18.569, 15.78], [-21.046, 11.212, 17.722], [-19.446, 14.273, 17.54], [-18.868, 11.998, 16.932], [-15.981, 14.911, 16.641], [-18.219, 15.507, 15.833], [-16.606, 12.606, 16.267], [-21.016, 17.126, 17.312], [-19.476, 19.93, 17.488], [-18.823, 17.808, 16.459], [-16.009, 20.753, 16.804], [-18.227, 21.496, 16.155], [-16.611, 18.619, 15.724], [-15.408, 11.214, 17.835], [-13.796, 14.312, 17.59], [-13.219, 12.01, 17.074], [-10.328, 14.912, 16.746], [-12.539, 15.517, 15.89], [-10.968, 12.604, 16.382], [-15.394, 17.163, 17.278], [-13.858, 19.903, 17.59], [-13.158, 17.819, 16.522], [-10.333, 20.74, 16.943], [-12.56, 21.496, 16.36], [-10.914, 18.602, 15.886], [-10.778, 1.0, 13.338], [-15.348, 3.237, 13.51], [0.032, -0.016, 13.359], [-4.513, 2.318, 13.38], [-9.259, 4.236, 13.484], [-13.823, 6.403, 13.515], [-3.06, 5.41, 13.44], [-7.78, 7.381, 13.498], [-12.307, 9.559, 13.35], [-1.575, 8.502, 13.366], [-6.051, 10.772, 13.342], [-9.173, 10.069, 11.959], [-13.869, 0.566, 11.948], [-15.368, 9.007, 11.942], [-3.05, 11.211, 11.938], [-7.674, 1.642, 11.95], [-12.31, 3.764, 11.939], [-1.474, 2.69, 11.951], [-6.197, 4.842, 11.918], [-10.772, 6.896, 11.915], [0.022, 5.814, 11.914], [-4.659, 7.996, 11.914], [-7.693, 7.441, 10.17], [-12.309, 9.567, 10.17], [-13.848, 6.378, 10.17], [-1.539, 8.504, 10.17], [-6.154, 10.63, 10.17], [-10.77, 1.063, 10.17], [-16.925, 0.0, 10.17], [-4.616, 2.126, 10.17], [-9.232, 4.252, 10.17], [-15.386, 3.189, 10.17], [-3.077, 5.315, 10.17], [-6.154, 4.784, 8.443], [-10.77, 6.91, 8.443], [-12.309, 3.72, 8.443], [-16.925, 5.847, 8.443], [-4.616, 7.973, 8.443], [-9.232, 10.099, 8.443], [-15.386, 9.036, 8.443], [-3.077, 11.162, 8.443], [-7.693, 1.594, 8.443], [-13.848, 0.532, 8.443], [-1.539, 2.658, 8.443], [-4.616, 2.126, 7.017], [-9.232, 4.252, 7.017], [-10.77, 1.063, 7.017], [-15.386, 3.189, 7.017], [-3.077, 5.315, 7.017], [-7.693, 7.441, 7.017], [-13.848, 6.378, 7.017], [-1.539, 8.504, 7.017], [-6.154, 10.63, 7.017], [-12.309, 9.567, 7.017], [0.0, 0.0, 7.017]]}}, {"contact_thickness": "6 planes", "contact_strains": [0.0301, 0.0064], "area_A2": 197.9, "weight": 0.5, "values": {"electron_barrier_eV": 0.658, "hole_barrier_eV": 1.587, "work_function_of_slab_underside_eV": 3.775, "vacuum_level_change_on_adding_sheet_eV": 0.713, "rigid_work_of_separation_J_per_m2": 0.545, "spacing_between_outer_planes_A": 2.572}, "largest_force_eV_per_A": 0.01, "structure_from_learned_potential": {"cell_A": [[0.0, 11.693, 0.0], [-16.925, 0.0, 0.0], [0.0, 0.0, 26.468]], "symbols": ["Se", "Se", "Pd", "Pd", "Se", "Se", "Se", "Se", "Pd", "Pd", "Se", "Se", "Se", "Se", "Pd", "Pd", "Se", "Se", "Se", "Se", "Pd", "Pd", "Se", "Se", "Se", "Se", "Pd", "Pd", "Se", "Se", "Se", "Se", "Pd", "Pd", "Se", "Se", "Pb", "Pb", "Pb", "Pb", "Pb", "Pb", "Pb", "Pb", "Pb", "Pb", "Pb", "Pb", "Pb", "Pb", "Pb", "Pb", "Pb", "Pb", "Pb", "Pb", "Pb", "Pb", "Pb", "Pb", "Pb", "Pb", "Pb", "Pb", "Pb", "Pb", "Pb", "Pb", "Pb", "Pb", "Pb", "Pb", "Pb", "Pb", "Pb", "Pb", "Pb", "Pb", "Pb", "Pb", "Pb", "Pb", "Pb", "Pb", "Pb", "Pb", "Pb", "Pb", "Pb", "Pb", "Pb", "Pb", "Pb", "Pb", "Pb", "Pb", "Pb", "Pb", "Pb", "Pb", "Pb", "Pb"], "positions_A": [[-10.818, 8.964, 19.427], [-9.194, 12.049, 19.24], [-8.641, 9.754, 18.64], [-5.734, 12.674, 18.363], [-7.975, 13.264, 17.558], [-6.392, 10.367, 17.943], [-10.828, 14.917, 18.992], [-9.24, 17.696, 19.21], [-8.595, 15.564, 18.211], [-5.746, 18.497, 18.57], [-7.961, 19.243, 17.922], [-6.342, 16.325, 17.589], [-5.141, 9.0, 19.468], [-3.531, 12.014, 19.249], [-2.987, 9.731, 18.577], [-0.116, 12.622, 18.316], [-2.362, 13.297, 17.598], [-0.754, 10.316, 17.809], [-5.172, 14.913, 19.12], [-3.552, 17.733, 19.328], [-2.958, 15.584, 18.311], [-0.129, 18.483, 18.495], [-2.37, 19.192, 17.824], [-0.719, 16.291, 17.591], [0.44, 8.992, 19.408], [2.078, 12.003, 19.229], [2.628, 9.725, 18.604], [5.532, 12.655, 18.324], [3.282, 13.237, 17.552], [4.876, 10.348, 17.915], [0.483, 14.855, 19.101], [2.067, 17.694, 19.23], [2.667, 15.535, 18.215], [5.508, 18.479, 18.447], [3.27, 19.208, 17.843], [4.881, 16.311, 17.459], [-10.713, 1.094, 15.306], [-15.402, 3.479, 15.317], [0.136, 0.385, 15.2], [-4.731, 1.846, 15.401], [-9.259, 4.238, 15.27], [-13.96, 6.513, 15.006], [-3.243, 5.027, 15.391], [-7.708, 7.314, 14.976], [-12.257, 9.628, 15.011], [-1.451, 8.626, 15.043], [-6.08, 10.389, 14.977], [-9.215, 10.144, 13.804], [-13.779, 0.635, 13.787], [-15.421, 9.208, 13.753], [-2.972, 11.217, 13.779], [-7.71, 1.58, 13.766], [-12.298, 3.675, 13.779], [-1.66, 2.696, 13.741], [-6.137, 4.612, 13.763], [-10.806, 6.856, 13.786], [-0.231, 5.853, 13.781], [-4.472, 7.766, 13.791], [-7.693, 7.441, 11.69], [-12.309, 9.567, 11.69], [-13.848, 6.378, 11.69], [-1.539, 8.504, 11.69], [-6.154, 10.63, 11.69], [-10.77, 1.063, 11.69], [-16.925, 0.0, 11.69], [-4.616, 2.126, 11.69], [-9.232, 4.252, 11.69], [-15.386, 3.189, 11.69], [-3.077, 5.315, 11.69], [-6.154, 4.784, 10.298], [-10.77, 6.91, 10.298], [-12.309, 3.72, 10.298], [-16.925, 5.847, 10.298], [-4.616, 7.973, 10.298], [-9.232, 10.099, 10.298], [-15.386, 9.036, 10.298], [-3.077, 11.162, 10.298], [-7.693, 1.594, 10.298], [-13.848, 0.532, 10.298], [-1.539, 2.658, 10.298], [-4.616, 2.126, 8.322], [-9.232, 4.252, 8.322], [-10.77, 1.063, 8.322], [-15.386, 3.189, 8.322], [-3.077, 5.315, 8.322], [-7.693, 7.441, 8.322], [-13.848, 6.378, 8.322], [-1.539, 8.504, 8.322], [-6.154, 10.63, 8.322], [-12.309, 9.567, 8.322], [0.0, 0.0, 8.322], [-3.077, 11.162, 7.0], [-7.693, 1.594, 7.0], [-9.232, 10.099, 7.0], [-13.848, 0.532, 7.0], [-1.539, 2.658, 7.0], [-6.154, 4.784, 7.0], [-12.309, 3.72, 7.0], [-16.925, 5.847, 7.0], [-4.616, 7.973, 7.0], [-10.77, 6.91, 7.0], [-15.386, 9.036, 7.0]]}, "structure_after_dft": {"cell_A": [[0.0, 11.693, 0.0], [-16.925, 0.0, 0.0], [0.0, 0.0, 26.468]], "symbols": ["Se", "Se", "Pd", "Pd", "Se", "Se", "Se", "Se", "Pd", "Pd", "Se", "Se", "Se", "Se", "Pd", "Pd", "Se", "Se", "Se", "Se", "Pd", "Pd", "Se", "Se", "Se", "Se", "Pd", "Pd", "Se", "Se", "Se", "Se", "Pd", "Pd", "Se", "Se", "Pb", "Pb", "Pb", "Pb", "Pb", "Pb", "Pb", "Pb", "Pb", "Pb", "Pb", "Pb", "Pb", "Pb", "Pb", "Pb", "Pb", "Pb", "Pb", "Pb", "Pb", "Pb", "Pb", "Pb", "Pb", "Pb", "Pb", "Pb", "Pb", "Pb", "Pb", "Pb", "Pb", "Pb", "Pb", "Pb", "Pb", "Pb", "Pb", "Pb", "Pb", "Pb", "Pb", "Pb", "Pb", "Pb", "Pb", "Pb", "Pb", "Pb", "Pb", "Pb", "Pb", "Pb", "Pb", "Pb", "Pb", "Pb", "Pb", "Pb", "Pb", "Pb", "Pb", "Pb", "Pb", "Pb"], "positions_A": [[-10.783, 8.935, 19.449], [-9.203, 12.043, 19.181], [-8.614, 9.747, 18.656], [-5.722, 12.656, 18.4], [-7.919, 13.272, 17.515], [-6.355, 10.349, 17.991], [-10.804, 14.903, 18.901], [-9.27, 17.645, 19.227], [-8.562, 15.564, 18.164], [-5.728, 18.477, 18.575], [-7.954, 19.222, 17.968], [-6.306, 16.328, 17.565], [-5.077, 8.945, 19.516], [-3.518, 11.992, 19.26], [-2.967, 9.72, 18.561], [-0.113, 12.624, 18.282], [-2.364, 13.276, 17.562], [-0.743, 10.322, 17.798], [-5.137, 14.889, 19.117], [-3.534, 17.687, 19.302], [-2.946, 15.556, 18.264], [-0.142, 18.473, 18.381], [-2.39, 19.192, 17.734], [-0.752, 16.302, 17.448], [0.47, 8.941, 19.366], [2.076, 12.011, 19.185], [2.646, 9.733, 18.578], [5.537, 12.652, 18.245], [3.283, 13.245, 17.472], [4.904, 10.34, 17.907], [0.496, 14.862, 18.985], [2.035, 17.668, 19.144], [2.679, 15.543, 18.113], [5.509, 18.484, 18.415], [3.281, 19.232, 17.795], [4.886, 16.345, 17.361], [-10.738, 1.098, 15.244], [-15.404, 3.314, 15.124], [0.082, 0.219, 15.085], [-4.68, 2.096, 15.23], [-9.218, 4.225, 15.226], [-13.947, 6.368, 14.991], [-3.214, 5.21, 15.267], [-7.693, 7.421, 14.98], [-12.287, 9.489, 15.012], [-1.436, 8.682, 15.006], [-6.159, 10.527, 14.986], [-9.291, 10.143, 13.775], [-13.779, 0.549, 13.804], [-15.376, 9.115, 13.725], [-3.096, 11.241, 13.772], [-7.7, 1.624, 13.784], [-12.281, 3.659, 13.768], [-1.609, 2.713, 13.755], [-6.173, 4.751, 13.74], [-10.762, 6.812, 13.756], [-0.158, 5.858, 13.759], [-4.514, 7.918, 13.756], [-7.693, 7.441, 11.71], [-12.309, 9.567, 11.71], [-13.848, 6.378, 11.71], [-1.539, 8.504, 11.71], [-6.154, 10.63, 11.71], [-10.77, 1.063, 11.71], [-16.925, 0.0, 11.71], [-4.616, 2.126, 11.71], [-9.232, 4.252, 11.71], [-15.386, 3.189, 11.71], [-3.077, 5.315, 11.71], [-6.154, 4.784, 10.355], [-10.77, 6.91, 10.355], [-12.309, 3.72, 10.355], [-16.925, 5.847, 10.355], [-4.616, 7.973, 10.355], [-9.232, 10.099, 10.355], [-15.386, 9.036, 10.355], [-3.077, 11.162, 10.355], [-7.693, 1.594, 10.355], [-13.848, 0.532, 10.355], [-1.539, 2.658, 10.355], [-4.616, 2.126, 8.378], [-9.232, 4.252, 8.378], [-10.77, 1.063, 8.378], [-15.386, 3.189, 8.378], [-3.077, 5.315, 8.378], [-7.693, 7.441, 8.378], [-13.848, 6.378, 8.378], [-1.539, 8.504, 8.378], [-6.154, 10.63, 8.378], [-12.309, 9.567, 8.378], [0.0, 0.0, 8.378], [-3.077, 11.162, 7.075], [-7.693, 1.594, 7.075], [-9.232, 10.099, 7.075], [-13.848, 0.532, 7.075], [-1.539, 2.658, 7.075], [-6.154, 4.784, 7.075], [-12.309, 3.72, 7.075], [-16.925, 5.847, 7.075], [-4.616, 7.973, 7.075], [-10.77, 6.91, 7.075], [-15.386, 9.036, 7.075]]}}], "notes_on_the_results": {"known_limit": "For monolayer PdSe₂ on Pb(110), the barriers depend on where in the sheet its HSE06 edges are lined up. If r²SCAN+rVV10's potential is read at the face that is away from the contact, in place of the innermost atoms, the electron barrier is about 0.12 eV higher, and the hole barrier as much lower, which is 5% of the sheet's gap. Which reading is the better is untested here, so that is an uncertainty, and not a correction. Both come from the same runs of our DFT code, and differ because the contact doesn't shift the potential evenly through the sheet.", "notes": ["in the first cell, the atoms of the sheet's lowest plane lie from 2.31 to 2.97 Å over the contact's top plane, and the barriers are means over places that differ by up to 0.09 eV", "in the second cell, the atoms of the sheet's lowest plane lie from 2.26 to 2.89 Å over the contact's top plane, and the barriers are means over places that differ by up to 0.11 eV"]}, "run_times": ["starting structure from the learned potential PET-MAD, 2 runs (91 to 102 atoms): 85 to 93 s each on 16 vCPUs (AMD EPYC).", "r²SCAN+rVV10 relaxation in our DFT code (91 atoms): 2,541 s on 16 vCPUs (AMD EPYC).", "r²SCAN+rVV10 single point in our DFT code, 2 runs (91 to 102 atoms): 174 to 218 s each on 60 vCPUs (AMD EPYC, Intel Xeon).", "r²SCAN+rVV10 single points on the whole and its two parts in our DFT code (91 atoms): 402 s on 16 vCPUs (AMD EPYC).", "r²SCAN+rVV10 relaxation in our DFT code (102 atoms): 759 s on 60 vCPUs (AMD EPYC).", "r²SCAN+rVV10 single points on the whole and its two parts in our DFT code (102 atoms): 690 s on 60 vCPUs (Intel Xeon)."]}